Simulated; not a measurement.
{"formula": "Mg3Zn2In", "space_group": "P4/mmm", "property": "orbital make-up of the electronic states", "method": {"name": "r²SCAN, with Löwdin's projections of the states", "program": "our DFT code", "known_error": "In our tests on 61 crystals, our DFT code and VASP agreed within 0.05 eV on a centre and 1 point on a share nine times in ten, but another choice of orbitals often changes a share by 10 to 60% of itself, and typically moves a centre by 0.1 eV, or by 0.3 for an early metal's d and 0.7 for a metal's p."}, "notes": ["Our DFT code projects the states on free atoms' orbitals, made orthogonal by Löwdin's method, and our own script averages over energy, so counts and shares are approximate.", "A shell's centre is the mean energy of the middle 80% of its filled states, over all its element's atoms, and its marks are the means around their 10% and 90% points. Its count includes its share of the bonds, so a formally empty shell has one too.", "In our tests against measurement (in arXiv:1505.05245 and arXiv:2007.11150), r²SCAN put the d states of Zn and Cd 1.6 to 3.2 eV too high.", "Energies are from the Fermi level, and states are counted down to −17 eV. A shell may have gaps between its marks, so its centre is a mean and needn't be a level. Weight in a distant band can pull a mark far out, and the centre too.", "Densities of states are of both spins, and are converged to about 5%, except beside narrow peaks and in dips. Those at the Fermi level are averaged over about 0.1 eV, so beside a steep edge they take in its tail.", "These states are calculated without spin–orbit coupling, which would split In 5p."], "caution": "Some of these results are doubtful; see the notes after them.", "structure": {"cell": {"a": 3.231, "c": 11.045}, "sites": [["Mg", "1a", 0, 0, 0], ["Mg", "2g", 0, 0, 0.3016], ["Zn", "2h", 0.5, 0.5, 0.1491], ["In", "1d", 0.5, 0.5, 0.5]], "relaxed_in": "r²SCAN", "starting_structure": "a calculated one from the Alexandria database"}, "values": {"filled_shells": {"Zn 3d": {"electrons_per_atom": 10.0, "centre_eV": -7.73, "lower_mark_eV": -7.9, "upper_mark_eV": -7.5}, "In 5s": {"electrons_per_atom": 1.5, "centre_eV": -5.49, "lower_mark_eV": -8.5, "upper_mark_eV": -1.5}, "In 5p": {"electrons_per_atom": 2.9, "centre_eV": -3.1, "lower_mark_eV": -6.9, "upper_mark_eV": -0.7}}, "states_at_the_fermi_level_per_eV_per_atom": 0.33, "mean_states_per_eV_per_atom_in_ranges_from_the_fermi_level": {"−1.5 to 0 eV": 0.31, "−0.3 to 0 eV": 0.3, "0 to 0.3 eV": 0.36, "0 to 1.5 eV": 0.34}, "shares_at_the_fermi_level_percent": {"In 5p": 20, "In 5s": 6, "the rest": 74}, "states_at_the_fermi_level_per_eV_per_atom_of_its_element": {"Zn 3d": 0.005, "In 5s": 0.12, "In 5p": 0.38}}, "ground_state": {"method": "r²SCAN", "program": "our DFT code", "energy_above_hull_meV_per_atom": 64, "magnetic_order": "none"}, "notes_on_the_results": {"notes": ["Within 1.5 eV of the Fermi level the density of states, per eV and atom and averaged over about 0.1 eV, is highest (0.38) at +0.30 eV. Within 1.5 eV of the Fermi level it is lowest (0.28) at −0.25 eV.", "The rest of the states lies in shells that aren't named, such as most elements' outer s, or in no orbital, as between the atoms. At the Fermi level it is so large that the named shells are a poor description. Most metals' empty p shells aren't projected on, so their neighbours' counts and shares take in part of that weight."]}, "run_times": {"this_property": ["Our DFT code, r²SCAN single point with density of states (6 atoms, 484 k-points, 2,400-point k-mesh for the density of states): 27 s on 4 vCPUs (AMD EPYC)."]}}